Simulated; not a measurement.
{"formula": "SrP2TeO8", "space_group": "P2_1/c", "property": "band gap", "method": {"name": "HSE06, without phonons or spin–orbit coupling, but for the values that name the coupling", "program": "dft", "known_error": "In our tests on crystals other than halides to which it gave 4 to 6 eV, HSE06 missed 14 measured band gaps by 0.4 eV on average, nearly always too narrow, and 28 edges of absorption by as much, either way."}, "notes": ["The change that spin–orbit coupling makes to the gap is from HSE06 made self-consistent with it.", "HSE06's band edges weren't searched for again with the coupling, so its gap with that may really be narrower.", "Coordinates of k are in the reciprocal axes of the conventional cell."], "caution": "The crystal's structure or ground state is in some doubt; see the notes after the results.", "values": {"band_gap_eV": 5.81, "gap_type": "direct", "valence_top_at": "zone-boundary point k = (0.5, 0, 0)", "conduction_bottom_at": "zone-boundary point k = (0.5, 0, 0)", "least_direct_gap_eV": 5.81, "band_gap_with_spin_orbit_eV": 5.68, "least_direct_gap_with_spin_orbit_eV": 5.68}, "structure": {"cell": {"a": 10.566, "b": 7.234, "c": 8.355, "beta": 95.41}, "sites": [["Sr", "4e", 0.0906, 0.1614, 0.3151], ["P", "4e", 0.1493, 0.6643, 0.4636], ["P", "4e", 0.3499, 0.1163, 0.5677], ["Te", "4e", 0.3752, 0.677, 0.7524], ["O", "4e", 0.0657, 0.6661, 0.9436], ["O", "4e", 0.0932, 0.5032, 0.3681], ["O", "4e", 0.182, 0.6237, 0.6471], ["O", "4e", 0.2291, 0.2118, 0.5975], ["O", "4e", 0.2906, 0.7021, 0.4175], ["O", "4e", 0.3359, 0.0557, 0.387], ["O", "4e", 0.387, 0.5489, 0.1791], ["O", "4e", 0.4691, 0.2536, 0.0898]], "relaxed_in": "r²SCAN", "starting_structure": "a calculated one from the Open Quantum Materials Database"}, "ground_state": {"method": "r²SCAN", "program": "dft", "energy_above_hull_meV_per_atom": 0, "band_gap_eV": 4.81, "band_gap_with_spin_orbit_eV": 4.69, "magnetic_order": "none"}, "notes_on_the_results": {"notes": ["The valence bands are as high at the zone-boundary point k = (0.5, 0.5, 0), to within 0.01 eV.", "The remaining notes are on the crystal's structure and ground state.", "The ground state's band edges weren't searched for again with spin–orbit coupling, so its gap with that may be too wide."]}, "run_times": {"this_property": ["HSE06 single point with band energies, 2 runs (48 atoms): 35 s (8 k-points, bands at 2 k-points) and 46 s (12 k-points, bands at 6 k-points) on 16 vCPUs (AMD EPYC).", "HSE06+SOC single point with band energies (48 atoms, 8 k-points, bands at 2 k-points): 3.4 min on 32 vCPUs (AMD EPYC).", "Together these used 2.2 vCPU-hours."]}}